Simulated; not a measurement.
{"formula": "BaWO4", "space_group": "I4_1/a", "property": "the electronic and static permittivities, Born charges and optical vibrations at Γ", "method": {"name": "the dielectric response, starting from the crystal as relaxed in RPBE", "program": "our DFT code", "run_in": "RPBE", "as_run": ["Our DFT code calculated the response to a field and the vibrations at Γ by perturbation theory in RPBE, for the relaxed crystal."], "by_quantity": ["birefringence: RPBE, of the electrons alone, at long wavelengths; in size", "refractive index: RPBE, of the electrons alone, at long wavelengths"], "in_general": "Perturbation theory gives the electronic permittivity and, except in most magnets, the Born charges. Where it can't take the ground state's functional, another stands in. Harmonic vibrations give the ions' part. Against measurements, r²SCAN's electronic permittivity was typically 5% off (HSE06's 2%), at worst 31% high or 66% low, and the top frequency 3%. Across 120 crystals, r²SCAN's static permittivity was typically 4% off below 20, and 21% above. Our DFT code gives the electrons' response and force constants. A repeat uses VASP. Our own scripts take slopes where runs give only forces or Berry phases, impose symmetry and sum rules, find the modes, and apply Gonze and Lee's formulas."}, "notes": ["Our DFT code calculated the response to a field and the vibrations at Γ by perturbation theory in RPBE, for the relaxed crystal."], "structure": {"origin_choice": 2, "cell": {"a": 5.773, "c": 13.174}, "sites": [["Ba", "4a", 0, 0.25, 0.125], ["W", "4b", 0, 0.25, 0.625], ["O", "16f", 0.1152, 0.0175, 0.7011]], "relaxed_in": "RPBE", "starting_structure": "a calculated one from the Materials Project"}, "values": {"electronic_permittivity": 3.22, "static_permittivity": 11.4, "refractive_index": 1.793, "birefringence": 0.006, "lowest_optical_vibration_at_Γ_in_cm⁻¹": 64, "highest_vibration_at_Γ_without_the_longitudinal_shift_in_cm⁻¹": 894, "highest_vibration_at_Γ_with_the_longitudinal_shift_in_cm⁻¹": 894}, "notes_on_the_results": {"notes": ["Electronic permittivity ε∞, with the ions held: 3.22 in the plane of a and b and 3.20 along c, with a mean of 3.22. Well below the gap and above the vibrations, the mean gives a refractive index of 1.793, and the birefringence is 0.006, with the lower index for a field along c.", "Born charges in e, as means over directions: Ba +3.02, W +3.68, O −1.68 (principal values −3.13, −1.07 and −0.82).", "Static permittivity, with the ions free and the cell held: 11.9 in the plane of a and b and 10.4 along c, with a mean of 11.4. Of the 8.18 that the ions add to the mean, 4.98 comes from the vibration at 85 cm⁻¹ (kinetic energy 63% Ba, 24% W and 13% O) and 1.94 from that at 83 cm⁻¹ (64% Ba and 29% W). The polar vibrations' mean frequency, weighted by what each adds and taken over inverse squares, is 92 cm⁻¹.", "Optical vibrations at Γ, without the longitudinal shift, run from 64 to 894 cm⁻¹, and number 33. The lowest one's kinetic energy is 76% W and 17% O, and the highest one's 100% O. With the field that a long polar wave brings, the polar vibrations reach 856 cm⁻¹ at most, so the highest frequency is still the 894 of one that isn't polar."]}, "run_times": {"this_calculation": ["Our DFT code, RPBE DFPT Γ-point phonons, permittivity and Born charges with their ground state (12 atoms, 4×4×4 k-mesh): 38 s on 16 vCPUs (AMD EPYC)."]}}